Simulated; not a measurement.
{"film": "amorphous In–Zn oxide (In:Zn = 1:3)", "defect": "one H in an oxygen vacancy", "method": "Plane-wave PAW DFT in VASP 6.6.1, with the potentials In_d, Ga_d_GW, Zn, O and H, at 450 eV, in a periodic amorphous cell of about 72 metal atoms, made self-consistent at the one k-point (¼, ¼, ¼). Each run begins with a rough one in PBEsol, which in a charged cell gives a BRMIX warning, as it starts from neutral atoms. Every run is a single point at a structure that r²SCAN relaxed in our DFT code, in a cell that a learned potential had quenched. A defect's structure is a minimum from a search about one site. It needn't be the lowest there, nor its charge the stable one. The cell has one defect for about 100 O, and a uniform background cancels any charge. Its O are matched to the perfect film's by the least movement, which also names any vacant site, and a distance from the defect is from the nearest of that site and its H. r²SCAN and LAK are meta-GGAs, and HSE06 is a screened hybrid. A quadrupole coupling, as NMR sees it, is C_Q = eQV_zz/h, where V_zz is the largest principal value in size of the electric field gradient at the nucleus, with the atoms at rest and no spin. η is that tensor's asymmetry, from 0 to 1, and near 1 the sign of C_Q means little. Q is 2.85783 for ²H, −25.58 for ¹⁷O, 772 for ¹¹⁵In, 107 for ⁷¹Ga and 122 for ⁶⁷Zn, in mb (Pyykkö, Mol. Phys. 116, 1328, 2018), the last good to 8%. The cores are frozen, so their polarisation is left out. The atoms described are any H, any hydroxyl's O, the nearest metal to any H on metal and, where electrons are trapped, the nearby metal or pair of metals whose spheres gain most s electrons in r²SCAN. Beside an H, those must also match the metals that hold the electrons in our DFT code. If that leaves no O or no metal, the most changed one is added, which is that within 4 Å whose 1s level the defect moves most, up or down. In, Ga and Zn count as bonded to O within 2.65, 2.35 and 2.5 Å, and to H within 2.45, 2.2 and 2.25, and H to O within 1.3.", "film's_making": "The film is modelled by 7 cubic, periodic and stoichiometric cells of 153 atoms, with no surface and no hydrogen of their own. A learned potential cooled each from a melt, at 30 K/ps from 1,900 to 700 K, at no pressure. Most compositions were cooled more slowly, but those like this one then tend to crystallise. 3 more of this film's cells were dropped for beginning to crystallise. r²SCAN relaxed the cells to zero pressure, though a cube keeps a shear stress of about 1 GPa, and aged them: it put a vacancy (neutral, and +2) or a proton at each O, or a hydride beside each metal atom, relaxed, undid that and relaxed again, and kept any form that was over 0.04 eV lower with no O–O or metal–metal bond. A wider search can still find lower ones. A sputtered or ALD film isn't made so, and its structure may differ.", "known_errors": "Against PySCF's r²SCAN with all electrons in 11 small molecules, the gradients at In, Ga and Zn were on average 10 to 12% too small with the usual potentials, and 2 to 4% with semicore ones, which free the next s and p shells. With either they were about 4% too small at O, and 3% too large at H. In four cells of amorphous InGaZnO₄, semicore potentials raised In's by 10%, Ga's by 9% and Zn's by 4%. No value here is corrected for that. In five defects' cells with the usual potentials, a cutoff of 600 eV or four k-points moved an element's in r²SCAN by under 1% on average. No larger cell was tried, and no second code has repeated a film.", "lab_check": "Against seven measured couplings of Zn, Ga and O in crystalline oxides and hydroxides, r²SCAN's median miss was 20%, which misses our bar of 15%, LAK's 20% and HSE06's 18%. r²SCAN's were 20 to 26% too small at three Ga, 43% at the one Zn, and up to 17% too large at three O. With semicore potentials, which we tried afterwards, its median miss was 18%. We found none at In or H, or in a film.", "series": "Quadrupole couplings: single H atoms in oxygen vacancies in amorphous In–Zn oxide (In:Zn = 1:3)", "cell": {"name": "cell 6, site 146", "atoms_with_no_defect": "In18 Zn54 O81", "side_Å": 12.46, "film's_density_g/cm³": 6.03}, "charge": "−1", "hydrogen_is": "H on metal", "metals_about_the_vacant_site_in_the_perfect_film": "InZn3", "atoms_within_4_Å_of_the_defect_or_described_below,_by_their_numbers_in_this_cell,_xyz_in_Å": "the vacant site: -0.76 -0.99 -1.40; H 152: 0.00 0.00 0.00; Zn 23: 0.08 0.19 -1.88; Zn 66: 0.16 -0.97 1.38; Zn 67: -1.91 -0.91 -2.85; In 7: -0.15 -3.05 -1.15; Zn 54: -2.13 0.71 0.23; O 118: -2.77 0.60 -1.59; O 81: -0.64 0.40 2.67; O 109: 1.95 0.70 -1.96; O 77: -1.46 2.46 0.42; O 92: -0.07 -2.86 0.98; O 91: 2.98 -0.27 0.66; Zn 56: 2.69 -0.90 -1.17; O 114: -2.77 -0.83 1.09; Zn 69: -0.49 2.29 2.06; O 108: -2.40 -3.44 -0.37; O 119: 1.94 -2.58 -1.78; O 101: 1.68 -1.22 2.62; O 72: -0.37 2.08 -2.70; Zn 59: -0.44 3.21 -1.01; O 149: -0.82 -4.20 -2.73; In 2: 2.37 0.83 2.41; O 127: -1.59 -1.39 -4.76; Zn 64: -3.77 -2.10 0.04; Zn 19: -2.33 2.00 -2.81; Zn 58: 2.52 2.52 -1.33; O 82: -3.79 -0.56 -3.70; Zn 37: -2.61 -4.34 -2.05; O 78: 1.38 2.75 2.40", "about_this_form": ["In r²SCAN this form's highest filled level lies over the conduction edge or within 0.3 eV of it, so in a larger cell the band may take its electrons.", "Its H is bonded as at charge +1, and metals nearby trap the two further electrons. Except in Ga-rich films with no In, such forms nearly always lie over their site's form at +1 in HSE06, even with the Fermi level at the conduction edge."], "nuclei": [{"nucleus": "²H of atom 152", "is": "an H on metal", "neighbours_(and_how_many_O_each_metal_has)": "Zn at 1.70 Å (3 O), Zn at 1.89 Å (2 O); nearest O at 2.78 and 2.85 Å", "C_Q_MHz": {"r²SCAN": 0.052, "LAK": 0.054, "HSE06": 0.055}, "η": {"r²SCAN": 0.2, "LAK": 0.2, "HSE06": 0.2}}, {"nucleus": "¹⁷O of atom 77", "is": "the most changed O within 4 Å", "neighbours_(and_how_many_O_each_metal_has)": "Zn at 1.89 Å (3 O), Zn at 1.91 Å (4 O), Zn at 1.92 Å (4 O)", "from_the_defect_Å": 2.89, "in_the_perfect_film": "Zn at 1.92 Å (4 O), Zn at 1.94 Å (4 O), Zn at 1.95 Å (4 O), Zn at 2.19 Å (4 O)", "moved_from_there_Å": 1.19, "in_the_perfect_film_in_r²SCAN": {"C_Q_MHz": 3.59, "η": 0.22}, "C_Q_MHz": {"r²SCAN": 2.61, "LAK": 2.46, "HSE06": 2.67}, "η": {"r²SCAN": 0.92, "LAK": 0.96, "HSE06": 0.92}}, {"nucleus": "⁶⁷Zn of atom 66", "is": "the nearest metal to an H on metal", "neighbours": "O at 1.95, 1.98 and 2.05 Å; H at 1.70 Å; nearest metal In at 3.03 Å", "from_the_defect_Å": 1.7, "in_the_perfect_film": "O at 1.85, 1.91 and 1.91 Å; nearest metal Zn at 2.89 Å", "moved_from_there_Å": 0.64, "in_the_perfect_film_in_r²SCAN": {"C_Q_MHz": 54.7, "η": 0.35}, "C_Q_MHz": {"r²SCAN": 27.1, "LAK": 27.7, "HSE06": 27.6}, "η": {"r²SCAN": 0.17, "LAK": 0.17, "HSE06": 0.18}}, {"nucleus": "⁶⁷Zn of atom 67", "is": "a metal with a share of the trapped electrons", "neighbours": "O at 2.00, 2.09 and 2.14 Å; nearest metal Zn at 2.47 Å", "from_the_defect_Å": 1.85, "in_the_perfect_film": "O at 1.95, 1.96, 2.03 and 2.09 Å; nearest metal Zn at 2.94 Å", "moved_from_there_Å": 0.2, "s_electrons_gained_in_r²SCAN": 0.07, "in_the_perfect_film_in_r²SCAN": {"C_Q_MHz": 48.3, "η": 0.24}, "C_Q_MHz": {"r²SCAN": 42.0, "LAK": 43.3, "HSE06": 42.8}, "η": {"r²SCAN": 0.2, "LAK": 0.21, "HSE06": 0.21}}, {"nucleus": "⁶⁷Zn of atom 23", "is": "a metal with a share of the trapped electrons", "neighbours": "O at 1.94 and 2.10 Å; H at 1.89 Å; nearest metal Zn at 2.47 Å", "from_the_defect_Å": 1.53, "in_the_perfect_film": "O at 1.88, 1.93, 1.99 and 2.19 Å; nearest metal Zn at 2.72 Å", "moved_from_there_Å": 0.49, "s_electrons_gained_in_r²SCAN": 0.07, "in_the_perfect_film_in_r²SCAN": {"C_Q_MHz": 30.8, "η": 0.52}, "C_Q_MHz": {"r²SCAN": -24.6, "LAK": -25.5, "HSE06": -25.7}, "η": {"r²SCAN": 0.64, "LAK": 0.6, "HSE06": 0.6}}], "other_atoms_within_4_Å": {"columns": "the atom (and its neighbours), its distance from the defect in Å, C_Q in MHz in the perfect film in r²SCAN, the same here in r²SCAN, LAK and HSE06, and η here in r²SCAN", "rows": ["In 7 (5 O, was 6 O) 2.17 -205 -265 -259 -279 0.18", "Zn 54 (3 O, was 4 O) 2.26 28.7 45.1 46.0 45.9 0.56", "O 118 (InZn3) 2.56 2.15 1.95 1.85 2.11 0.54", "O 81 (InZn3) 2.78 -2.59 -2.39 -2.30 -2.48 0.62", "O 109 (Zn4) 2.85 1.64 -1.83 -1.71 -1.86 0.82", "O 92 (InZn3) 3.03 2.77 -2.90 -2.79 -2.92 0.91", "O 91 (InZn3) 3.06 -2.93 -3.00 -2.90 -3.11 0.35", "Zn 56 (4 O) 3.07 15.2 16.6 16.9 16.9 0.34", "O 114 (InZn2) 3.09 4.84 4.59 4.26 4.77 0.11", "Zn 69 (4 O) 3.12 -13.0 -15.6 -15.6 -16.2 0.84", "O 108 (InZn3) 3.13 3.32 -2.65 -2.49 2.82 0.99", "O 119 (In2Zn2) 3.16 1.08 -0.86 -0.84 0.90 0.93", "O 101 (InZn3) 3.35 2.13 -2.49 -2.39 -2.62 0.55", "O 72 (InZn3) 3.35 -2.43 -2.83 -2.70 -3.01 0.75", "Zn 59 (4 O) 3.40 -22.6 -15.7 -15.9 -16.3 0.52", "O 149 (InZn2) 3.47 4.07 4.36 4.06 4.57 0.61", "In 2 (5 O) 3.48 147 152 150 162 0.62", "O 127 (InZn3) 3.49 0.73 1.06 1.08 1.09 0.84", "Zn 64 (4 O) 3.51 16.9 18.3 18.6 18.7 0.60", "Zn 19 (4 O) 3.66 23.6 22.9 23.3 23.5 0.46", "Zn 58 (4 O) 3.80 -16.0 -15.6 -15.9 -16.3 0.71", "O 82 (In2Zn2) 3.82 1.12 1.48 1.35 1.60 0.11", "Zn 37 (4 O) 3.88 22.3 18.3 18.6 18.7 0.28", "O 78 (In2Zn2) 3.91 -2.42 -2.15 -2.03 -2.31 0.24"]}, "run_times": ["r²SCAN ground state, with core levels and field gradients, in VASP, 2 runs (153 atoms): 523 to 536 s each on 16 vCPUs (AMD EPYC, Intel Xeon).", "LAK ground state, with core levels and field gradients, in VASP (153 atoms): 747 s on 16 vCPUs (AMD EPYC).", "HSE06 ground state, with core levels and field gradients, in VASP (153 atoms): 2,179 s on 16 vCPUs (Intel Xeon)."]}